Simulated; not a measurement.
{"formula": "LaVGe3", "space_group": "P6_3/mmc", "property": "phonon spectrum", "method": {"name": "harmonic phonons by finite displacements in r²SCAN", "program": "The DFT code for the forces and phonopy 4.13 for the interpolation, with our own scripts for the force constants and sums", "known_error": "In our tests on crystals that r²SCAN makes magnetic metals, the highest optical frequency at Γ, without any longitudinal shift, was typically 4% from the measured one and at worst 19% (12 crystals), but it gave a stable ferromagnet (hcp Co) a large imaginary mode in two programs."}, "notes": ["The force constants are from frozen waves at 4 distinct wavevectors, on a superlattice that is at least 11 Å across.", "The electrons are smeared by 0.15 eV, which weakens any anomaly that comes from the Fermi surface.", "The sums over the modes are given whether or not the crystal survives to each temperature, and leave out anharmonicity, thermal expansion, the electrons' part and the spins' part.", "The k-points can move a metal's low modes far: in our tests a denser mesh raised one by half in one metal, and made a large imaginary one real in another.", "An instability that the Fermi surface causes between the calculated wavevectors could be missed, as could a weak one to a uniform strain.", "The Debye temperature is that of a Debye spectrum with the same mean frequency, and can lie far from the usual one, which rests on the sound waves.", "The dispersion's lines are in the reciprocal axes of the conventional cell, and run from Γ up to the wave that doubles the primitive cell. A point with * is interpolated, which is least sure for the lowest branches, and can make a real mode imaginary.", "The remaining notes are on the crystal's structure and ground state.", "r²SCAN can give a metal moments that are too large, or that the real one lacks, and can choose the wrong order."], "caution": "Some of these results are doubtful; see the notes after them.", "structure": {"cell": {"a": 6.26, "c": 5.814}, "sites": [["La", "2c", "1/3", "2/3", 0.25], ["V", "2a", 0, 0, 0], ["Ge", "6h", 0.803, 0.606, 0.25]], "relaxed_in": "r²SCAN", "starting_structure": "a calculated one from the Materials Project"}, "values": {"has_imaginary_modes": false, "highest_frequency_cm-1": 295, "optical_frequencies_at_gamma_cm-1": [75, 75, 78, 116, 116, 137, 137, 143, 143, 145, 145, 149, 161, 161, 164, 187, 197, 197, 209, 216, 216, 244, 244, 252, 256, 256, 277], "frequencies_at_zone_boundary_cm-1": {"M": [60, 73, 73, 79, 103, 108, 108, 117, 129, 141, 142, 144, 145, 151, 153, 156, 165, 170, 172, 188, 192, 199, 203, 212, 247, 251, 256, 256, 266, 295], "A": [67, 67, 67, 67, 104, 104, 117, 117, 117, 117, 117, 117, 141, 141, 160, 160, 160, 160, 203, 203, 203, 203, 214, 214, 255, 255, 255, 255, 266, 266], "L": [72, 72, 102, 102, 108, 108, 117, 117, 124, 124, 128, 128, 148, 148, 157, 157, 159, 159, 190, 190, 192, 192, 207, 207, 244, 244, 258, 258, 283, 283]}, "dispersion_cm-1": {"(ζ, 0, 0)": {"ζ = 0": [0, 0, 0, 75, 75, 78, 116, 116, 137, 137, 143, 143, 145, 145, 149, 161, 161, 164, 187, 197, 197, 209, 216, 216, 244, 244, 252, 257, 257, 277], "ζ = 1/4*": [45, 45, 71, 76, 79, 95, 114, 119, 125, 139, 141, 144, 146, 146, 151, 152, 164, 165, 189, 192, 193, 209, 211, 216, 234, 246, 250, 261, 270, 282], "ζ = 1/2": [60, 73, 73, 79, 103, 108, 108, 117, 129, 141, 142, 144, 145, 151, 153, 156, 165, 170, 172, 188, 192, 199, 203, 212, 247, 251, 256, 256, 266, 295]}, "(ζ, ζ, 0)": {"ζ = 0": [0, 0, 0, 75, 75, 78, 116, 116, 137, 137, 143, 143, 145, 145, 149, 161, 161, 164, 187, 197, 197, 209, 216, 216, 244, 244, 252, 257, 257, 277], "ζ = 1/3*": [66, 66, 80, 96, 102, 102, 102, 130, 130, 139, 140, 140, 153, 153, 154, 154, 163, 164, 178, 180, 180, 205, 212, 226, 226, 252, 252, 253, 287, 287], "ζ = 1/2": [60, 73, 73, 79, 103, 108, 108, 117, 129, 141, 142, 144, 145, 151, 153, 156, 165, 170, 172, 188, 192, 199, 203, 212, 247, 251, 256, 256, 266, 295]}, "(0, 0, ζ)": {"ζ = 0": [0, 0, 0, 75, 75, 78, 116, 116, 137, 137, 143, 143, 145, 145, 149, 161, 161, 164, 187, 197, 197, 209, 216, 216, 244, 244, 252, 257, 257, 277], "ζ = 1/4*": [42, 42, 66, 74, 74, 84, 113, 113, 128, 133, 133, 138, 147, 149, 150, 150, 164, 164, 199, 199, 201, 210, 210, 214, 249, 249, 255, 257, 257, 274], "ζ = 1/2": [67, 67, 67, 67, 104, 104, 117, 117, 117, 117, 117, 117, 141, 141, 160, 160, 160, 160, 203, 203, 203, 203, 214, 214, 255, 255, 255, 255, 266, 266]}}, "density_of_states": {"bin_width_cm-1": 20, "percent_of_modes": [0, 0, 1, 8, 6, 10, 11, 17, 6, 11, 8, 3, 9, 6, 3]}, "mean_frequency_cm-1": 165, "mean_frequency_by_element_cm-1": {"La": 109, "V": 216, "Ge": 166}, "debye_temperature_of_the_mean_frequency_K": 316, "widest_gap_cm-1": 0, "zero_point_energy_meV_per_atom": 30.6, "vibrational_free_energy_meV_per_atom": {"50 K": 30, "100 K": 27, "200 K": 8, "298 K": -22, "600 K": -156, "1000 K": -393}, "vibrational_entropy_J_per_K_mol_atoms": {"50 K": 3.0, "100 K": 10.9, "200 K": 24.3, "298 K": 33.4, "600 K": 50.3, "1000 K": 63.0}, "isochoric_heat_capacity_J_per_K_mol_atoms": {"50 K": 6.9, "100 K": 16.0, "200 K": 22.0, "298 K": 23.5, "600 K": 24.6, "1000 K": 24.8}, "isochoric_specific_heat_at_298_K_J_per_g_K": 0.288, "mean_on_site_force_constant_N_per_m": {"La": 109, "V": 150, "Ge": 130}, "rms_displacement_along_one_axis_at_298_K_Å": {"La": 0.08, "V": 0.071, "Ge": 0.077}, "rms_displacement_along_one_axis_at_0_K_Å": {"La": 0.035, "V": 0.041, "Ge": 0.04}, "rms_displacement_by_axis_at_298_K_Å": {"La": {"c": 0.079, "perpendicular to c": 0.08}, "V": {"c": 0.075, "perpendicular to c": 0.069}, "Ge": {"c": 0.084, "perpendicular to c": 0.072}}}, "ground_state": {"method": "r²SCAN", "program": "dft", "energy_above_hull_meV_per_atom": 0, "magnetic_order": "antiferromagnetic"}, "notes_on_the_results": {"notes": ["The zone's boundary is listed only where a wave doubles the cell. The softest mode there has 50% of its kinetic energy on La and 46% on Ge, and moves the atoms mostly along c. La moves furthest.", "The spectrum has no gap wider than 6 cm⁻¹.", "It's calculated as a metal, without LO–TO splitting, so if the real crystal has a gap, the top of each band of modes may be too low.", "The forces are those of its calculated antiferromagnetic order at 0 K."]}, "run_times": {"this_property": ["r²SCAN single point, 20 runs (spin-polarised): from 21 s (10 atoms, 640 k-points) to 3.6 min (20 atoms, 320 k-points) on 16 vCPUs (AMD EPYC), summing to 53 min.", "phonopy, phonon spectrum and thermal properties from given force constants (10 atoms): 2 s on 4 vCPUs (AMD EPYC).", "phonopy, phonon density of states from given force constants (10 atoms): 2 s on 4 vCPUs (AMD EPYC).", "phonopy, phonon dispersion from given force constants (10 atoms): 2 s on 4 vCPUs (AMD EPYC).", "Together these used 14 vCPU-hours."]}}